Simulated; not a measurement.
{"formula": "CsK3Tl2Br6", "space_group": "C2/m", "property": "effective masses", "method": {"name": "r²SCAN+rVV10 without spin–orbit coupling or phonons, as the bare bands' conductivity masses, averaged over each edge's carriers at 300 K", "program": "The DFT code and BoltzTraP2 26.3.1", "known_error": "Without spin–orbit coupling, masses in compounds of Tl, Pb, Bi, Po or At can be far off, and in our tests on two lead chalcogenides were about four times the measured ones or more."}, "notes": ["A carrier's mass is the harmonic mean over directions.", "The distance to the next band is the least at one k-point, among the states within 0.1 eV of the edge.", "Spin–orbit coupling on its heavy atoms can change the masses markedly.", "Coordinates of k are in the reciprocal axes of the conventional cell.", "The remaining notes are on the crystal's structure and ground state.", "Without spin–orbit coupling, the gap in r²SCAN+rVV10 of a halide of Tl or Pb is typically about 10% too narrow.", "With spin–orbit coupling a gap in r²SCAN+rVV10 is usually too narrow, so it needn't be nearer the real one than the gap without."], "structure": {"cell": {"a": 20.681, "b": 4.686, "c": 9.525, "beta": 104.53}, "sites": [["Cs", "2a", 0, 0, 0], ["K", "2c", 0, 0, 0.5], ["K", "4i", 0.3342, 0, 0.171], ["Tl", "4i", 0.3315, 0, 0.6655], ["Br", "4i", 0.1665, 0, 0.5836], ["Br", "4i", 0.1743, 0, 0.0819], ["Br", "4i", 0.4987, 0, 0.2712]], "relaxed_in": "r²SCAN+rVV10", "starting_structure": "a calculated one from the Alexandria database"}, "values": {"electron_mass_mₑ": 0.72, "electron_masses_by_direction_mₑ": {"along b": 0.42, "at 25° from the normal to the ab plane": 0.88, "at 3° from [10−1]": 1.6}, "electron_density_of_states_mass_mₑ": 0.8, "effective_density_of_conduction_states_at_300_K_per_cm3": 1.8e+19, "conduction_bottom_at": "zone-boundary point k = (1, 0, −0.5)", "distance_to_the_next_conduction_band_eV": 0.04, "hole_mass_mₑ": 2.2, "hole_masses_by_direction_mₑ": {"at 22° from [10−1]": 1.3, "at 19° from [101]": 3.4, "along b": 3.8}, "hole_density_of_states_mass_mₑ": 2.3, "effective_density_of_valence_states_at_300_K_per_cm3": 8.7e+19, "valence_top_at": "zone-boundary point k = (1, 0, −0.5)", "distance_to_the_next_valence_band_eV": 0.03}, "ground_state": {"method": "r²SCAN+rVV10", "program": "dft", "energy_above_hull_meV_per_atom": 28, "magnetic_order": "none"}, "run_times": {"this_property": ["r²SCAN+rVV10 single point with band energies, 5 runs (12 atoms, 24 k-points): from 6 s (bands at 40 k-points) to 30 s (bands at 320 k-points) on 16 vCPUs, summing to 73 s.", "BoltzTraP2, band interpolation and Boltzmann transport (12 atoms, 4 bands, 512 irreducible k-points): 5 s on 4 vCPUs (AMD EPYC).", "Together these used 20 vCPU-minutes."]}}